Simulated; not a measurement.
{"formula": "Ta2Co2RuIrZn2", "space_group": "P-4m2", "property": "plasma frequency and Fermi velocity", "method": {"name": "r²SCAN", "program": "The DFT code and BoltzTraP2 26.3.1", "known_error": "In our tests on 28 metals, its plasma frequencies missed the measured ones by 13% in the median and were mostly too high, most of all in the magnets Fe and FeSn, at 1.7 and 2.6 times the measured."}, "notes": ["BoltzTraP2 interpolated the bands from 180 irreducible k-points. The sums over the Fermi surface are at 300 K, without spin–orbit coupling. The plasma frequency is Drude's, unscreened. All electrons are taken to have one mean free path λ, which isn't calculated. Correlations that make electrons heavier are left out.", "These are the figures of the magnetic order that is given, and can change much with that order.", "The remaining notes are on the crystal's structure and ground state.", "r²SCAN puts the magnetic metals Cr, Fe and Co too low in energy beside many of their compounds, so one that has been made can seem unstable, most of all where that element is among its competing phases.", "r²SCAN can give a metal moments that are too large, or that the real one lacks, and can choose the wrong order."], "values": {"plasma_frequency_eV": 3.54, "rms_fermi_velocity_1e5_m_per_s": 4.9, "resistivity_times_mean_free_path_1e-16_ohm_m2": 20.1, "lowest_plasma_frequency_eV": 3.23, "highest_plasma_frequency_eV": 3.69, "resistivity_times_mean_free_path_along_best_axis_1e-16_ohm_m2": 18.9, "resistivity_times_mean_free_path_along_worst_axis_1e-16_ohm_m2": 23.1, "spin_polarisation_of_current_percent": 6}, "structure": {"cell": {"a": 4.29, "c": 6.04}, "sites": [["Ta", "2g", 0, 0.5, 0.2479], ["Co", "1a", 0, 0, 0], ["Co", "1c", 0.5, 0.5, 0.5], ["Ru", "1b", 0.5, 0.5, 0], ["Ir", "1d", 0, 0, 0.5], ["Zn", "2g", 0, 0.5, 0.7523]], "relaxed_in": "r²SCAN", "starting_structure": "a calculated one from the Open Quantum Materials Database"}, "ground_state": {"method": "r²SCAN", "program": "dft", "energy_above_hull_meV_per_atom": 36, "magnetic_order": "ferrimagnetic", "kind_of_order_is_decided_in_this_method": false}, "notes_on_the_results": {"notes": ["The plasma frequency is 3.69 eV in the ab plane and 3.23 along c, with a root mean square of 3.54.", "The resistivity times λ is 18.9 × 10⁻¹⁶ Ω m² in the ab plane and 23.1 along c, with a harmonic mean of 20.1.", "The mean plasma frequency is 2.57 eV for the majority spin and 2.43 eV for the minority spin, which add in squares. In these sums the two spins have 0.12 and 0.16 states per eV and atom, with root-mean-square velocities of 5.49 and 4.42 × 10⁵ m/s. With one relaxation time, the current's spin polarisation is 6%, in favour of the majority spin."]}, "run_times": {"this_property": ["r²SCAN single point with band energies, 3 runs (8 atoms, 768 k-points, spin-polarised): from 17 s (bands at 75 k-points) to 46 s (bands at 320 k-points) on 16 vCPUs (AMD EPYC), summing to 89 s.", "BoltzTraP2, band interpolation and Boltzmann transport, 2 runs (8 atoms, 10 bands): 4 s (75 irreducible k-points) and 4 s (180 irreducible k-points) on 4 vCPUs (AMD EPYC).", "Together these used 24 vCPU-minutes."]}}